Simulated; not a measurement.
{"formula": "BiCrO3", "space_group": "C2/c", "property": "electric field gradients and quadrupole couplings", "method": {"name": "r²SCAN+U (U = 1 eV on Cr)", "program": "dft", "known_error": "In our tests on 74 crystals, none a known magnet or with a U, 83 quadrupole couplings lay typically 10% from the measured ones, but small ones can be far off, and in four salts with nearly degenerate d orbitals Fe's Mössbauer splittings were mostly 1.6 to 3 times too large."}, "notes": ["The gradients are for atoms at rest. Vzz is the tensor's principal value of largest size. A coupling is the size of eQVzz/h, for the isotope's tabulated quadrupole moment Q (Stone, IAEA, INDC(NDS)-0833, 2021, and for Bi arXiv:2503.19488). A site's number counts its element's sites in the structure's order. The gradients are calculated with harder PAW data than usual, which can change the gradients at elements other than Bi by about a tenth.", "Spin–orbit coupling is left out, which can move the gradients at and beside Bi. In our tests it moved some heavy elements' by next to nothing, and Bi's in Bi₂Se₃ by over half.", "The gradients are those of the magnetic state, whose order, uneven filling of the orbitals or slight distortion can give a site a gradient or an asymmetry that the structure's symmetry forbids. Where it makes a site's atoms differ, the largest is given. An NQR line leaves out the hyperfine field of that order, which would split it.", "The remaining notes are on the crystal's structure and ground state.", "The measured crystal that matches it was made under high pressure, and may be only metastable at normal pressure.", "In our tests on oxides, the gap in r²SCAN with a U missed measured ones by 0.5 eV on average, and was about as often too wide as too narrow.", "With spin–orbit coupling a gap in r²SCAN+U is usually too narrow, so it needn't be nearer the real one than the gap without.", "r²SCAN+U can choose the wrong magnetic order, or give one to a crystal that really has none."], "caution": "The crystal's structure or ground state is in some doubt; see the notes after the results.", "structure": {"cell": {"a": 9.49, "b": 5.506, "c": 9.626, "beta": 108.71}, "sites": [["Bi", "8f", 0.1333, 0.2098, 0.6308], ["Cr", "4c", 0.25, 0.25, 0], ["Cr", "4e", 0, 0.2391, 0.25], ["O", "8f", 0.0861, 0.1968, 0.0863], ["O", "8f", 0.1449, 0.0238, 0.8419], ["O", "8f", 0.1543, 0.4718, 0.3668]], "relaxed_in": "r²SCAN+U (U = 1 eV on Cr)", "starting_structure": "a measured one from the Crystallography Open Database"}, "values": {"sites": {"Bi": {"Vzz_1e21_V_per_m2": -34.1, "asymmetry": 0.14, "Vzz_axis": "at 46° to its shortest bond (to O)", "isotope": "209Bi", "quadrupole_coupling_size_MHz": 348, "highest_NQR_line_MHz": 58.0}, "Cr1": {"Vzz_1e21_V_per_m2": -2.08, "asymmetry": 0.74, "isotope": "53Cr", "quadrupole_coupling_size_MHz": 7.53, "highest_NQR_line_MHz": 4.09}, "Cr2": {"Vzz_1e21_V_per_m2": -0.78, "asymmetry": 0.03, "isotope": "53Cr", "quadrupole_coupling_size_MHz": 2.84, "highest_NQR_line_MHz": 1.42}, "O1": {"Vzz_1e21_V_per_m2": -3.11, "asymmetry": 0.7, "isotope": "17O", "quadrupole_coupling_size_MHz": 1.92, "highest_NQR_line_MHz": 0.535}, "O2": {"Vzz_1e21_V_per_m2": -3.8, "asymmetry": 0.4, "isotope": "17O", "quadrupole_coupling_size_MHz": 2.35, "highest_NQR_line_MHz": 0.686}, "O3": {"Vzz_1e21_V_per_m2": -4.73, "asymmetry": 0.22, "isotope": "17O", "quadrupole_coupling_size_MHz": 2.93, "highest_NQR_line_MHz": 0.87}}}, "ground_state": {"method": "r²SCAN+U", "program": "dft", "energy_above_hull_meV_per_atom": 20, "magnetic_order": "antiferromagnetic"}, "notes_on_the_results": {"notes": ["Among the atoms of Bi, Vzz lies along 2 different directions.", "By Löwdin's projections, Bi's p orbital along the axis of Vzz holds 0.60 electrons, and the two across it 0.52 each on average. These counts move charge from anions to cations, so they compare only between sites with like neighbours, and to about 0.03 electron. In our tests an imbalance of under 0.2 electron followed the gradient poorly.", "The remaining notes are on the crystal's structure and ground state.", "The ground state's band edges weren't searched for again with spin–orbit coupling, so its gap with that may be too wide."]}, "run_times": {"this_property": ["r²SCAN+U single point with electric field gradients (40 atoms, 96 k-points, spin-polarised, 800 eV cutoff): 1.8 min on 16 vCPUs (AMD EPYC).", "r²SCAN+U single point (40 atoms, 96 k-points, spin-polarised): 99 s on 16 vCPUs (AMD EPYC).", "Together these used 55 vCPU-minutes."]}}